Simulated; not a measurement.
{"formula": "TlMnCl3", "space_group": "Pm-3m", "property": "altermagnetism and spin splitting", "method": {"name": "r²SCAN+U+rVV10 (U = 1.7 eV on Mn)", "program": "dft", "known_error": "Its classing of a given order agreed with a second analysis for all 137 antiferromagnets in our tests, so it is as sure as the calculated order and structure."}, "notes": ["In the calculated order, spins are opposed in all of the Mn–Mn pairs at 4.99 Å and in none at 7.06 Å. The real crystal's pattern can be another.", "The values leave out spin–orbit coupling.", "The remaining notes are on the crystal's structure and ground state.", "A real form can lie above another if it is made at high pressure or temperature. DFT can also misrank two forms, as r²SCAN puts rutile above anatase, and hcp Co above bcc.", "In our tests on five chlorides and bromides, the gap in r²SCAN with a U was up to 1.5 eV too narrow.", "With spin–orbit coupling a gap in r²SCAN+U+rVV10 is usually too narrow, so it needn't be nearer the real one than the gap without.", "r²SCAN+U+rVV10 can choose the wrong magnetic order, or give one to a crystal that really has none."], "caution": "The crystal's structure or ground state is in some doubt; see the notes after the results.", "values": {"is_altermagnet": false, "largest_spin_moment_within_a_sphere_μB": 4.42}, "measured": ["Measured on TlMnCl3 (phase not stated): ordered moment 4.7 μB (for Mn, 4.2 K, neutron diffraction).", "Measured on TlMnCl3 (phase not stated): ordered moment 4.7 μB (for Mn, 77 K)."], "structure": {"cell": {"a": 4.989}, "sites": [["Tl", "1a", 0, 0, 0], ["Mn", "1b", 0.5, 0.5, 0.5], ["Cl", "3c", 0, 0.5, 0.5]], "relaxed_in": "r²SCAN+U+rVV10 (U = 1.7 eV on Mn)", "starting_structure": "a calculated one from the Materials Project"}, "ground_state": {"method": "r²SCAN+U+rVV10", "program": "dft", "energy_above_hull_meV_per_atom": 16, "magnetic_order": "antiferromagnetic"}, "notes_on_the_results": {"notes": ["It isn't an altermagnet, since a translation takes one spin's atoms to the other's, which makes the two spins' bands the same at every k-point. None of the orders that were searched is one.", "The remaining notes are on the crystal's structure and ground state.", "The crystal lies 16 meV per atom above another structure of this formula, one from the Materials Project in space group Pnma."]}}